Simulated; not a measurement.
{"formula": "Rb2UGeTe4", "space_group": "P2/m", "property": "refractive index and optical absorption", "method": {"name": "r²SCAN+rVV10 by independent particles, moved to HSE06's gap, without excitons, local fields, phonons or spin–orbit coupling", "program": "dft", "known_error": "We have no test on magnets, and in our tests on 54 other crystals with direct gaps over 1.2 eV, it missed the refractive index measured below the gap by 3% on average."}, "notes": ["Spin–orbit coupling, which is left out, splits a partly filled f shell, and may change the gap and this spectrum markedly.", "The onsets share the error of HSE06's gap. We have no test on such magnets, and in our tests on four magnetic dioxides of actinides HSE06 missed the measured gap by 0.3 eV on average.", "The remaining notes are on the crystal's structure and ground state.", "A partly filled 5f shell has several states in r²SCAN, and a calculation can end in one that is up to 0.1 eV per atom above the lowest, with another gap and another ranking of the magnetic orders.", "The ground state's moments on uranium are the spins alone, without the orbital moments that spin–orbit coupling brings. The real moments on uranium, and their order, may be quite different, or they may vanish.", "The ground state's two gaps alone don't show whether spin–orbit coupling has inverted the bands.", "With spin–orbit coupling a gap in r²SCAN+rVV10 is usually too narrow, unless the bands are inverted, so it needn't be nearer the real one than the gap without.", "r²SCAN+rVV10 can choose the wrong magnetic order, or give one to a crystal that really has none."], "caution": "Some of these results are doubtful; see the notes after them.", "structure": {"cell": {"a": 7.774, "b": 4.516, "c": 8.69, "beta": 107.04}, "sites": [["Rb", "1a", 0, 0, 0], ["Rb", "1e", 0.5, 0.5, 0], ["U", "1f", 0, 0.5, 0.5], ["Ge", "1g", 0.5, 0, 0.5], ["Te", "2m", 0.2368, 0, 0.6982], ["Te", "2n", 0.2678, 0.5, 0.308]], "relaxed_in": "r²SCAN+rVV10", "starting_structure": "a calculated one from the Alexandria database"}, "values": {"refractive_index_at_long_wavelengths": 2.75, "electronic_permittivity": 7.58, "refractive_index_at_589_nm": 3.32, "refractive_index_at_589_nm_by_polarisation": {"nearly perpendicular to the ab plane": 2.71, "at 3° from a": 3.48, "along b": 3.7}, "birefringence_at_long_wavelengths": 0.394, "birefringence_at_589_nm": 0.989, "abbe_number": null, "onset_of_direct_absorption_at_1_per_μm_eV": 1.92, "onset_above_band_gap_eV": 0.4, "onset_of_direct_absorption_at_10_per_μm_eV": 2.29, "direct_absorption_at_589_nm_per_μm": 5.1, "efficiency_of_an_ideal_solar_cell_0.5_μm_thick_by_direct_absorption_percent": 20.1}, "ground_state": {"method": "r²SCAN+rVV10", "program": "dft", "energy_above_hull_meV_per_atom": 50, "magnetic_order": "antiferromagnetic"}, "notes_on_the_results": {"notes": ["Every transition is moved up by 0.79 eV, which makes the least direct gap 1.52 eV, as in HSE06. That is also its band gap.", "The transition across r²SCAN+rVV10's least direct gap is forbidden or nearly so: its Kane energy 2|p|²/m is under 0.01 eV. The first transition at that point whose mean Kane energy is 1 eV or more lies 2.02 eV higher.", "Direct absorption that is under 1 per μm, but can still matter in a thick piece, begins at the least direct gap of 1.52 eV.", "Some polarisation reaches 1 per μm at 1.88 eV, and at 2.40 eV all of them do, a spread of 0.52 eV. The first polarisation lies along b and the last nearly perpendicular to the ab plane, 90° apart.", "Up to 9 eV, the mean ε₂, smoothed by 0.1 eV, has a peak of 13 at 3.5 eV.", "Light of 589 nm lies above the direct gap, so the index there is the real part of a complex one, which we haven't tested and which can change fast with the wavelength. The mean index rises by 0.1089 from 656 to 486 nm, for an Abbe number of 21.3, which doesn't count, since the crystal absorbs at or near those wavelengths.", "Sunlight (AM1.5G) offers 28.3 mA/cm² above the band gap of 1.52 eV, of which a film 500 nm thick on a mirror, with no reflection at its front, absorbs 18.1. With only the radiative loss of a perfect absorber with that gap, a film's efficiency would be 20.1%. That is as uncertain as the absorption near the edge.", "The shift exceeds the gap that it corrects, so the strength of the absorption near the edge is uncertain. Where that absorption is strong, the index is uncertain too, even at long wavelengths. In a magnet one shift for all transitions is crude, and those within an ion's own shell, which colour many such crystals, are missing. With uranium, spin–orbit coupling could lower the edge by anything from almost nothing to about 1.2 eV, and no value from this spectrum is corrected for that. If p, d or f levels of uranium and Te form a band edge, spin–orbit coupling mixes them, which can brighten a weak or forbidden transition, though not one that parity forbids, and can shrink the spread between polarisations. r²SCAN+rVV10 misplaces the f levels of uranium, so the transitions from or to them are unreliable.", "The remaining notes are on the crystal's structure and ground state.", "In r²SCAN+rVV10, a gap as narrow as this crystal's is often half the real one, or less."]}, "run_times": {"this_property": ["HSE06 single point with band energies, 2 runs (16 atoms, 18 k-points, bands at 9 k-points, spin-polarised): 21 to 62 min each on 32 vCPUs (Intel Xeon).", "PBEsol+U single point, 2 runs (16 atoms, 6 k-points, spin-polarised): 43 s to 5.2 min each on 4 vCPUs (Intel Xeon).", "PBEsol+U search for the lowest filling of the orbitals (16 atoms, 6 k-points, spin-polarised, light settings): 12 min on 4 vCPUs (Intel Xeon).", "r²SCAN+rVV10 single point with independent-particle optics, 2 runs (16 atoms, 72 k-points, spin-polarised): 5.4 min (1 k-point for the optics, 52 empty bands) and 22 min (123 empty bands, k·p interpolation between the k-points) on 16 vCPUs.", "Together these used 53 vCPU-hours."]}}